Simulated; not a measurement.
{"formula": "KAl5S8", "space_group": "C2/m", "property": "relaxed structure and formation energy", "method": {"name": "r²SCAN", "program": "dft", "known_error": "On compounds other than oxides and halides in our tests, it missed measured formation enthalpies by 0.06 eV per atom and volumes by 1.6% on average. Its competing phases and elements may have used any of our builds. Put on one zero, their energies agreed within 0.13 meV per atom in nine of ten, but about one magnetic run in fifty ended in another state."}, "notes": ["A learned potential took the relaxation's first steps, and DFT finished it. No distortion of lower symmetry was looked for, except any that an order of spins or orbitals brings, so the crystal may be unstable against one.", "The hull is built from a list of measured and predicted phases of these elements, in the same method. Most of those were relaxed by a learned potential and then loosely by DFT, which in a few left the potential's cell as it was.", "A label such as Al1 counts that element's sites, in the structure's order.", "The formation energy is relative to bcc K, fcc Al and orthorhombic S₈.", "Our list of phases has no other structure of this formula, so none was compared.", "The gap in r²SCAN is typically 20 to 30% too narrow, by our tests."], "values": {"formation_energy_eV_per_atom": -1.299, "energy_above_hull_meV_per_atom": 43, "cohesive_energy_eV_per_atom": 4.33, "band_gap_eV": 2.76, "gap_is_direct": false, "least_direct_gap_eV": 3.0, "density_g_per_cm3": 2.71, "volume_Å3_per_atom": 18.86, "magnetic_order": "none", "dimensions_of_bonding": 3, "is_polar": false, "nearest_neighbours_Å": {"Al–S": 2.33, "K–S": 3.24}, "neighbours": {"K": "10 S (4 at 3.24, 4 at 3.49 and 2 at 3.77 Å) and 2 K at 3.54 Å", "Al1": "6 S (4 at 2.40 and 2 at 2.42 Å) [AlS₆ octahedron, angles 85 to 95°]", "Al2": "6 S (3 at 2.33, 1 at 2.36 and 2 at 2.68 Å) [AlS₆ octahedron, uneven bonds, angles 81 to 102°]", "Al3": "6 S at 2.35 to 2.58 Å [AlS₆ octahedron, angles 82 to 97°]", "S1": "4 Al (1 at 2.36, 2 at 2.40 and 1 at 2.45 Å) and 1 K at 3.77 Å", "S2": "5 Al (1 at 2.33, 2 at 2.58 and 2 at 2.68 Å)", "S3 and S4": "3 Al at 2.33 to 2.42 Å and 2 K at 3.24 to 3.49 Å"}, "shortest_distances_of_other_pairs_Å": {"Al–Al": 3.29}, "lowest_mixture_of_other_formulas": [{"formula": "K3Al13S21", "space_group": "Cm", "share_of_atoms": 0.881, "formation_energy_eV_per_atom": -1.355, "structure_is_by_analogy": true}, {"formula": "Al2S3", "space_group": "I4_1/amd", "share_of_atoms": 0.119, "formation_energy_eV_per_atom": -1.244, "structure_is_from": "the Materials Project"}], "energy_above_that_mixture_meV_per_atom": 43}, "structure": {"cell": {"a": 17.749, "b": 3.538, "c": 8.719, "beta": 105.35}, "sites": [["K", "2a", 0, 0, 0], ["Al", "2d", 0, 0.5, 0.5], ["Al", "4i", 0.1524, 0, 0.4495], ["Al", "4i", 0.2069, 0, 0.8423], ["S", "4i", 0.0805, 0, 0.6415], ["S", "4i", 0.2611, 0, 0.3464], ["S", "4i", 0.3327, 0, 0.0173], ["S", "4i", 0.4209, 0, 0.687]], "relaxed_in": "r²SCAN", "before_relaxation": {"source": "a calculated one, made by putting other elements into a structure from the Materials Project or the Crystallography Open Database and relaxing it with the learned potential PET-OMat", "space_group": "C2/m", "cell": {"a": 17.914, "b": 3.55, "c": 8.751, "beta": 105}, "sites": [["K", "2a", 0, 0, 0], ["Al", "2d", 0, 0.5, 0.5], ["Al", "4i", 0.1524, 0, 0.4511], ["Al", "4i", 0.2075, 0, 0.8424], ["S", "4i", 0.0803, 0, 0.6425], ["S", "4i", 0.2614, 0, 0.3471], ["S", "4i", 0.3323, 0, 0.017], ["S", "4i", 0.4204, 0, 0.6865]]}}, "notes_on_the_results": {"notes": ["Through its 6 S, Al1 shares edges with 6 Al, and corners with 4 Al (Al–S–Al 132°). Through its 6 S, Al2 shares a face with 1 Al, edges with 6 Al, and corners with 4 Al (Al–S–Al 126 to 134°). Through its 6 S, Al3 shares a face with 1 Al, edges with 4 Al, and corners with 6 Al (Al–S–Al 126 to 134°). That count leaves out K.", "The relaxed crystal is itself among the listed phases, one built by analogy with a form of KIn₅S₈.", "No moments survive from a start with parallel spins.", "The band gap is indirect, from a point near k = (0.21, 0.08, −0.02) to a point near k = (1, 0.38, −0.5). The least direct gap lies at the zone-boundary point k = (1, 0, 0). Here k is in the reciprocal axes of the conventional cell."]}, "run_times": {"relaxation_and_ground_state": ["The learned potential PET-MAD, first guess at the structure, which DFT may not use (14 atoms): 11 s on 4 vCPUs (Intel Xeon).", "r²SCAN single point (14 atoms, 60 k-points, spin-polarised): 17 s on 4 vCPUs (Intel Xeon).", "r²SCAN single point (14 atoms, 192 k-points): 9 s on 16 vCPUs (AMD EPYC).", "r²SCAN relaxation (14 atoms, 60 k-points, 6 steps): 8 s on 16 vCPUs (AMD EPYC).", "r²SCAN single point with band energies, 3 runs (14 atoms, 60 k-points): from 6 s (bands at 57 k-points) to 8 s (bands at 61 k-points) on 16 vCPUs, summing to 20 s.", "r²SCAN single point with band energies, 2 runs (14 atoms, 60 k-points): 18 s (bands at 15 k-points) and 26 s (bands at 30 k-points) on 4 vCPUs (Intel Xeon).", "Together these used 15 vCPU-minutes."]}}